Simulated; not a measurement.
{"formula": "FrAlPo2", "space_group": "C2/c", "property": "Bader charges", "method": {"name": "r²SCAN+rVV10, with Bader's analysis of the density", "program": "our DFT code", "known_error": "In our tests on over 100 crystals, our DFT code's and VASP's mean charges of an element differed by 0.01 e in the median, and by about 0.3 e at most, in perchlorates, where our DFT code's match a calculation with all the electrons."}, "notes": ["A Bader charge is not an oxidation state: in a salt it's usually smaller, and in an alloy it also counts how the atoms share the space.", "Our own script averages the atoms' charges, and gives any maximum of the density on a bond between two like atoms of a non-metal or metalloid to those atoms.", "The values leave out spin–orbit coupling.", "The remaining notes are on the crystal's structure and ground state.", "Nearly all the compounds of Fr and Po from which the hull is built are copies of like elements' compounds, so a missing competing phase is likelier than usual.", "Without spin–orbit coupling, the gap in r²SCAN+rVV10 of a compound of Pb, Bi or Po can be far wider than the real one, as it is in PbTe and Bi₂Te₃.", "With spin–orbit coupling a gap in r²SCAN+rVV10 is usually too narrow, so it needn't be nearer the real one than the gap without."], "structure": {"cell": {"a": 8.218, "b": 13.671, "c": 6.777, "beta": 114.78}, "sites": [["Fr", "4e", 0, 0.132, 0.25], ["Al", "4e", 0, 0.5015, 0.25], ["Po", "8f", 0.1915, 0.3839, 0.1004]], "relaxed_in": "r²SCAN+rVV10", "starting_structure": "a guess, made by putting other elements into another crystal's structure, with its cell estimated from like compounds, by learned potentials and a fit to DFT's volumes"}, "values": {"mean_charges_e": {"Fr": 0.77, "Al": 1.8, "Po": -1.29}, "mean_basin_volumes_Å3": {"Fr": 46.6, "Al": 10.1, "Po": 58.0}}, "ground_state": {"method": "r²SCAN+rVV10", "program": "our DFT code", "energy_above_hull_meV_per_atom": 0, "magnetic_order": "none"}, "run_times": {"this_property": ["Our DFT code, r²SCAN+rVV10 single point with Bader charges (8 atoms, 120 k-points): 63 s on 4 vCPUs (Intel Xeon)."]}}